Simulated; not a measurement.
{"formula": "BAsO4", "space_group": "I-4", "property": "spin–orbit splittings at the band edges", "method": {"name": "r²SCAN with spin–orbit coupling", "program": "dft", "known_error": "In our tests on 11 semiconductors with no atom heavier than tellurium, r²SCAN's split-off energies were typically 5% under the measured ones (in Carrier and Wei, arXiv:cond-mat/0403409), while its gaps are usually too narrow, and its spin splittings have had only one test against measurement (Sakano et al., arXiv:1205.3005)."}, "notes": ["The bands, and so the gap, were made self-consistent with spin–orbit coupling, with no atom moved.", "Coordinates of k are in the reciprocal axes of the conventional cell.", "The remaining notes are on the crystal's structure and ground state.", "The gap in r²SCAN is typically 20 to 30% too narrow, by our tests."], "values": {"r²SCAN_gap_without_the_coupling_eV": 5.52, "r²SCAN_gap_with_the_coupling_eV": 5.52, "valence_top_at": "zone-boundary point k = (0.5, 0, 0.5)", "conduction_bottom_at": "Γ", "valence_spin_splitting_meV": 0, "valence_spin_splitting_coefficient_α_eV_Å": "under 0.05", "conduction_spin_splitting_meV": 0, "conduction_spin_splitting_coefficient_α_eV_Å": "under 0.05"}, "structure": {"cell": {"a": 4.486, "c": 6.813}, "sites": [["B", "2a", 0, 0, 0], ["As", "2c", 0, 0.5, 0.25], ["O", "8g", 0.1579, 0.2246, 0.1175]], "relaxed_in": "r²SCAN", "starting_structure": "a measured one from the Crystallography Open Database"}, "ground_state": {"method": "r²SCAN", "program": "dft", "energy_above_hull_meV_per_atom": 0, "magnetic_order": "none"}, "notes_on_the_results": {"notes": ["Without the coupling, neither edge is a threefold level that lies clear of the other bands, so no split-off energy is given.", "Spins at the valence edge: the band's two branches lie within 1 meV of each other. Near the zone-boundary point k = (0.5, 0, 0.5) they have no splitting that is linear in k, or one with a coefficient under 0.05 eV Å.", "Spins at the conduction edge: the band's two branches lie within 1 meV of each other. Near Γ they have no splitting that is linear in k, or one with a coefficient under 0.05 eV Å.", "The remaining notes are on the crystal's structure and ground state.", "An estimate puts this formula's other structure higher. It rests on a stored DFT result in the DFT code's r²SCAN+rVV10, shifted by a fit to the scale of the DFT code's r²SCAN. Only the shift depends on a structure that a learned potential relaxed."]}, "run_times": {"this_property": ["r²SCAN+SOC single point with band energies (6 atoms, 5×5×5 k-mesh, with a search for the band edges): 8 s on 16 vCPUs (AMD EPYC)."]}}